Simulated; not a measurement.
{"formula": "Sr2Ni3Sn5", "space_group": "Ibam", "property": "electric field gradients and quadrupole couplings", "method": {"name": "r²SCAN", "program": "our DFT code", "known_error": "In our tests on 74 crystals, 83 quadrupole couplings of various elements lay typically 10% from the measured ones, and within 25% four times in five, though small ones can be far off."}, "notes": ["The gradients are for atoms at rest. Vzz is the tensor's principal value of largest size. A coupling is the size of eQVzz/h, for the isotope's tabulated quadrupole moment Q (Stone, IAEA, INDC(NDS)-0833, 2021). A site's number counts its element's sites in the structure's order.", "Spin–orbit coupling is left out, which can move the gradients at and beside Sn. In our tests it moved some heavy elements' by next to nothing, and Bi's in Bi₂Se₃ by over half."], "caution": "Some of these results are doubtful; see the notes after them.", "values": {"sites": {"Sr": {"Vzz_1e21_V_per_m2": 1.42, "asymmetry": 0.26, "isotope": "87Sr", "quadrupole_coupling_size_MHz": 10.5, "highest_NQR_line_MHz": 1.74}, "Ni1": {"Vzz_1e21_V_per_m2": 0.79, "asymmetry": 0.45, "Vzz_axis": "along a", "isotope": "61Ni", "quadrupole_coupling_size_MHz": 3.09, "highest_NQR_line_MHz": 1.6}, "Ni2": {"Vzz_1e21_V_per_m2": -2.17, "asymmetry": 0.08, "Vzz_axis": "along a (towards a neighbouring Sn)", "isotope": "61Ni", "quadrupole_coupling_size_MHz": 8.51, "highest_NQR_line_MHz": 4.26}, "Sn1": {"Vzz_1e21_V_per_m2": -5.4, "asymmetry": 0.4}, "Sn2": {"Vzz_1e21_V_per_m2": -17.4, "asymmetry": 0.21}, "Sn3": {"Vzz_1e21_V_per_m2": -17.0, "asymmetry": 0.44}}}, "structure": {"cell": {"a": 10.779, "b": 12.808, "c": 6.435}, "sites": [["Sr", "8j", 0.2425, 0.361, 0], ["Ni", "4a", 0, 0, 0.25], ["Ni", "8j", 0.1131, 0.6289, 0], ["Sn", "4b", 0.5, 0, 0.25], ["Sn", "8g", 0, 0.2455, 0.25], ["Sn", "8j", 0.1537, 0.0942, 0]], "relaxed_in": "r²SCAN", "starting_structure": "a calculated one from the Alexandria database"}, "ground_state": {"method": "r²SCAN", "program": "our DFT code", "energy_above_hull_meV_per_atom": 37, "magnetic_order": "none"}, "notes_on_the_results": {"notes": ["At Ni1, a coarser mesh of k-points changes the gradient by 8%.", "By Löwdin's projections, Ni1's d orbitals hold 8.96 electrons, and dxy + dx²−y² − (dxz + dyz)/2 − dz² is +0.09, with z along the axis of Vzz; Ni2's d orbitals hold 8.95 electrons, and dxy + dx²−y² − (dxz + dyz)/2 − dz² is −0.06, with z along the axis of Vzz. These counts move charge from anions to cations, so they compare only between sites with like neighbours, and to about 0.03 electron. A positive imbalance makes Vzz more positive, but uneven p orbitals, which aren't counted, often outweigh it.", "The gradient at Ni1 and Ni2 is less sure than the known error says. In our repeats of gradients over 0.3 × 10²¹ V/m² that passed our other checks, our DFT code's and VASP's sizes differed by over a quarter at 17 of 48 sites of Ni and 12 of 44 of Ir, against 4% of all others.", "At Sr, Sn1, Sn2 and Sn3, a coarser mesh of k-points may change the gradient by up to a quarter, or by 0.04 × 10²¹ V/m² where it is small."]}, "run_times": {"this_property": ["Our DFT code, r²SCAN single point with electric field gradients, 2 runs (20 atoms): 38 s (256 k-points) and 49 s (500 k-points) on 16 vCPUs (Intel Xeon).", "Our DFT code, r²SCAN single point (20 atoms, 256 k-points): 45 s on 16 vCPUs (Intel Xeon).", "Together these used 35 vCPU-minutes."]}}